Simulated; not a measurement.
{"formula": "CaZn3V4O12", "space_group": "P-1", "property": "magnetic ordering temperature, exchange couplings and magnons", "method": {"name": "r²SCAN+U (U = 1 eV on V) fit to collinear orders' energies, with a classical Monte Carlo", "program": "The DFT code and UppASD 6.0.2", "known_error": "On oxides and fluorides with a U it was mostly too low, and came within a quarter of the measured ordering temperature for 7 of 9 in our first test but only 1 of 11 in a second, where it gave 0.1 to 2 times the measured one, and it was far too high for a ferromagnetic iodide."}, "notes": ["The couplings are from the energies of collinear orders, with the relaxed crystal held. 24 runs were made, in cells of up to 40 atoms. The k-meshes have 48 to 96 points.", "The Curie–Weiss temperature is much rougher than an ordering temperature, and can have the wrong sign where couplings compete.", "A coupling's neighbours are the number of such pairs that an atom of its first site has, on average.", "With the same couplings, quantum spins S would have mean-field and Curie–Weiss temperatures (S + 1)/S times as large as these classical ones.", "With a U the couplings and magnons may still be too strong. Classical spins order too low, which can hide that in the temperature.", "An element's sites are numbered as they come in the structure.", "The remaining notes are on the crystal's structure and ground state.", "The crystal's structure is within 0.1 Å of space group R-3.", "r²SCAN+U can choose the wrong magnetic order, or give one to a crystal that really has none.", "A U can give moments to a compound with one d electron that really has none, as it does the metal SrVO₃, and VO₂, whose ions really pair.", "With a U, an order of the d orbitals can distort a crystal far more than it really does."], "caution": "Some of these results are doubtful; see the notes after them.", "values": {"curie_temperature_K": 111, "mean_field_temperature_K": 150, "curie_weiss_temperature_K": 140, "model_keeps_the_order": true, "magnon_bandwidth_meV": 144, "spin_wave_stiffness_meV_Å2": 200, "exchange_stiffness_pJ_per_m": 1.6, "mean_spins_with_what_they_induce_μB": {"V3": 1.0, "V4": 1.0, "V1": 1.0, "V2": 1.0}, "chief_couplings": [{"pair": "V3–V4", "distance_Å": 3.67, "neighbours": 2, "J_meV": -0.78}, {"pair": "V3–V4", "distance_Å": 5.2, "neighbours": 2, "J_meV": 1.38}, {"pair": "V1–V2", "distance_Å": 3.67, "neighbours": 2, "J_meV": 7.27}, {"pair": "V1–V2", "distance_Å": 5.2, "neighbours": 2, "J_meV": 2.6}, {"pair": "V3–V1", "distance_Å": 3.68, "neighbours": 2, "J_meV": 5.44}, {"pair": "V3–V1", "distance_Å": 5.2, "neighbours": 2, "J_meV": 1.44}, {"pair": "V4–V2", "distance_Å": 3.68, "neighbours": 2, "J_meV": 6.17}, {"pair": "V4–V2", "distance_Å": 5.2, "neighbours": 2, "J_meV": 1.67}, {"pair": "V3–V2", "distance_Å": 3.68, "neighbours": 2, "J_meV": 5.66}, {"pair": "V3–V2", "distance_Å": 5.18, "neighbours": 2, "J_meV": 3.58}, {"pair": "V4–V1", "distance_Å": 3.68, "neighbours": 2, "J_meV": 1.68}]}, "structure": {"cell": {"a": 6.355, "b": 6.359, "c": 6.374, "alpha": 109.54, "beta": 109.45, "gamma": 109.22}, "sites": [["Ca", "1a", 0, 0, 0], ["Zn", "1e", 0.5, 0.5, 0], ["Zn", "1f", 0.5, 0, 0.5], ["Zn", "1g", 0, 0.5, 0.5], ["V", "1b", 0, 0, 0.5], ["V", "1c", 0, 0.5, 0], ["V", "1d", 0.5, 0, 0], ["V", "1h", 0.5, 0.5, 0.5], ["O", "2i", 0.1063, 0.2888, 0.7994], ["O", "2i", 0.185, 0.4822, 0.3021], ["O", "2i", 0.1995, 0.8907, 0.7101], ["O", "2i", 0.2887, 0.7977, 0.1042], ["O", "2i", 0.3033, 0.181, 0.4834], ["O", "2i", 0.4808, 0.3034, 0.1828]], "relaxed_in": "r²SCAN+U (U = 1 eV on V)", "starting_structure": "a calculated one from the Open Quantum Materials Database"}, "ground_state": {"method": "r²SCAN+U", "program": "dft", "energy_above_hull_meV_per_atom": 67, "magnetic_order": "ferromagnetic"}, "notes_on_the_results": {"notes": ["They are fitted to E = −Σ J e·e over pairs of unit vectors, so a positive J favours parallel spins. There are 16 couplings, out to 5.2 Å, which take in those of longer bonds. Of the couplings, 5 are too small to tell from none, and taken as none. The fit has no separate term for 2 bonds within that reach, the shortest at 5.21 Å, so their couplings are either missing or taken in by others. The fit misses the energies by 0.66 meV per spin, where those energies span 27 meV per spin. So large a misfit could hide weak couplings that matter, so the results are rough.", "All of one atom's couplings add up to: V3 +33.4, V4 +20.2, V1 +36.9, V2 +53.9 meV.", "In the model this order is stable against every small turn, so no spiral, canting or other order lies lower.", "The magnons are from linear spin-wave theory without anisotropy. Their stiffness is the geometric mean of three principal values that run from 130 to 280 meV Å².", "The remaining notes are on the crystal's structure and ground state.", "The crystal's relaxation began in space group Im-3 with 20 atoms in the primitive cell, and didn't keep that symmetry."]}, "run_times": {"this_property": ["r²SCAN+U single point, 24 runs (spin-polarised): from 13 s (20 atoms, 96 k-points) to 90 s (40 atoms, 48 k-points) on 16 vCPUs (AMD EPYC), summing to 15 min.", "UppASD, classical Heisenberg Monte Carlo temperature scan with the model's ground state and spin waves (4 spins and 22 couplings per cell, supercells of some thousands of spins): 21 s on 16 vCPUs (AMD EPYC).", "Together these used 4.1 vCPU-hours."]}}